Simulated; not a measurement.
{"formula": "K6SrCl8", "space_group": "Fm-3m", "property": "relaxed structure and formation energy", "method": {"name": "r²SCAN+rVV10", "program": "dft"}, "notes": ["A learned potential took the relaxation's first steps, and DFT finished it. No distortion of lower symmetry was looked for, except any that an order of spins or orbitals brings, so the crystal may be unstable against one.", "The hull is built from a list of measured and predicted phases of these elements, in the same method. Most of those were relaxed by a learned potential and then loosely by DFT, which in a few left the potential's cell as it was.", "A label such as Cl1 counts that element's sites, in the structure's order.", "The formation energy is relative to bcc K, fcc Sr (ferromagnetic in r²SCAN+rVV10, unlike the real metal; the moments lower that metal by about 8 meV per Sr atom) and Cl₂ molecules.", "Our list of phases has no other structure of this formula, so none was compared.", "The gap of a halide in r²SCAN+rVV10 is typically 25 to 35% too narrow, by our tests."], "values": {"formation_energy_eV_per_atom": -2.398, "energy_above_hull_meV_per_atom": 23, "cohesive_energy_eV_per_atom": 3.6, "band_gap_eV": 5.93, "gap_is_direct": true, "least_direct_gap_eV": 5.93, "density_g_per_cm3": 2.07, "volume_Å3_per_atom": 32.42, "magnetic_order": "none", "dimensions_of_bonding": 3, "is_polar": false, "nearest_neighbours_Å": {"Sr–Cl": 2.87, "K–Cl": 3.12}, "neighbours": {"K": "6 Cl (2 at 3.12 and 4 at 3.13 Å) [KCl₆ octahedron, angles 81 to 99°]", "Sr": "6 Cl at 2.87 Å [SrCl₆ octahedron]", "Cl1": "6 K at 3.12 Å", "Cl2": "1 Sr at 2.87 Å and 4 K at 3.13 Å"}, "lowest_mixture_of_other_formulas": [{"formula": "KCl", "space_group": "Fm-3m", "share_of_atoms": 0.733, "formation_energy_eV_per_atom": -2.288, "structure_is_from": "the Materials Project"}, {"formula": "KSr2Cl5", "space_group": "P2_1/c", "share_of_atoms": 0.267, "formation_energy_eV_per_atom": -2.785, "structure_is_from": "the Materials Project"}], "energy_above_that_mixture_meV_per_atom": 23}, "structure": {"cell": {"a": 12.483}, "sites": [["K", "24d", 0, 0.25, 0.25], ["Sr", "4a", 0, 0, 0], ["Cl", "8c", 0.25, 0.25, 0.25], ["Cl", "24e", 0.2302, 0, 0]], "relaxed_in": "r²SCAN+rVV10", "before_relaxation": {"source": "a calculated one from the Alexandria database", "space_group": "Fm-3m", "cell": {"a": 12.762}, "sites": [["K", "24d", 0, 0.25, 0.25], ["Sr", "4a", 0, 0, 0], ["Cl", "8c", 0.25, 0.25, 0.25], ["Cl", "24e", 0.2274, 0, 0]]}}, "notes_on_the_results": {"notes": ["The relaxed crystal is itself among the listed phases, one from Alexandria.", "No moments survive from a start with parallel spins.", "The band gap is direct, at Γ."], "on_the_method": {"known_error": "On compounds with a large volume per atom in our tests, it missed measured formation enthalpies by 0.06 eV per atom and volumes by 1.7% on average. Its competing phases and elements may have used any of our builds. Put on one zero, their energies agreed within 0.13 meV per atom in nine of ten, but about one magnetic run in fifty ended in another state."}}, "run_times": {"relaxation_and_ground_state": ["The learned potential PET-MAD, first guess at the structure, which DFT may not use (15 atoms): 12 s on 4 vCPUs (AMD EPYC).", "r²SCAN+rVV10 single point, 2 runs (15 atoms): 7 s (3×3×3 k-mesh, spin-polarised) and 24 s (5×5×5 k-mesh) on 4 vCPUs.", "r²SCAN+rVV10 relaxation (15 atoms, 3×3×3 k-mesh, 5 steps): 8 s on 4 vCPUs (AMD EPYC).", "r²SCAN+rVV10 single point with band energies (15 atoms, 3×3×3 k-mesh, bands at 22 k-points): 10 s on 16 vCPUs (Intel Xeon).", "r²SCAN+rVV10 single point with band energies (15 atoms, 3×3×3 k-mesh, bands at 2 k-points): 5 s on 4 vCPUs (AMD EPYC).", "Together these used 6.4 vCPU-minutes."]}}